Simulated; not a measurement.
{"formula": "Mg3InSn", "space_group": "P2_1/m", "property": "electric field gradients and quadrupole couplings", "method": {"name": "r²SCAN", "program": "dft", "known_error": "In our tests on 74 crystals, 83 quadrupole couplings of various elements lay typically 10% from the measured ones, and within 25% four times in five, though small ones can be far off."}, "notes": ["The gradients are for atoms at rest. Vzz is the tensor's principal value of largest size. A coupling is the size of eQVzz/h, for the isotope's tabulated quadrupole moment Q (Stone, IAEA, INDC(NDS)-0833, 2021). A site's number counts its element's sites in the structure's order.", "Spin–orbit coupling is left out, which can move the gradients at and beside In and Sn. In our tests it moved some heavy elements' by next to nothing, and Bi's in Bi₂Se₃ by over half."], "caution": "Some of these results are doubtful; see the notes after them.", "structure": {"cell": {"a": 5.14, "b": 5.444, "c": 8.71, "beta": 106.29}, "sites": [["Mg", "2e", 0.0521, 0.25, 0.2937], ["Mg", "2e", 0.6591, 0.25, 0.4973], ["Mg", "2e", 0.8506, 0.25, 0.894], ["In", "2e", 0.2393, 0.25, 0.6705], ["Sn", "2e", 0.4577, 0.25, 0.11]], "relaxed_in": "r²SCAN", "starting_structure": "a calculated one from the Alexandria database"}, "values": {"sites": {"Mg1": {"Vzz_1e21_V_per_m2": -0.39, "asymmetry": 0.83, "isotope": "25Mg", "quadrupole_coupling_size_MHz": 1.89, "highest_NQR_line_MHz": 0.514}, "Mg2": {"Vzz_1e21_V_per_m2": -0.78, "asymmetry": 0.32, "isotope": "25Mg", "quadrupole_coupling_size_MHz": 3.75, "highest_NQR_line_MHz": 1.1}, "Mg3": {"Vzz_1e21_V_per_m2": 0.29, "asymmetry": 0.19, "isotope": "25Mg", "quadrupole_coupling_size_MHz": 1.39, "highest_NQR_line_MHz": 0.413}, "In": {"Vzz_1e21_V_per_m2": -9.77, "asymmetry": 0.07, "Vzz_axis": "towards a neighbouring Mg", "isotope": "115In", "quadrupole_coupling_size_MHz": 182, "highest_NQR_line_MHz": 30.4}, "Sn": {"Vzz_1e21_V_per_m2": -10.8, "asymmetry": 0.63}}}, "ground_state": {"method": "r²SCAN", "program": "dft", "energy_above_hull_meV_per_atom": 149, "magnetic_order": "none"}, "notes_on_the_results": {"notes": ["By Löwdin's projections, In's p orbital along the axis of Vzz holds 1.25 electrons, and the two across it 0.94 each on average. These counts move charge from anions to cations, so they compare only between sites with like neighbours, and to about 0.03 electron. In our tests such counts followed large changes of a gradient, but not always those of about 10%.", "At Mg1, Mg2, Mg3 and Sn, a coarser mesh of k-points may change the gradient by up to a quarter, or by 0.04 × 10²¹ V/m² where it is small.", "Where the asymmetry is near 1, Vzz's sign and axis say little."]}, "run_times": {"this_property": ["r²SCAN single point with electric field gradients, 2 runs (10 atoms): 28 s (792 k-points) and 55 s (1,760 k-points) on 16 vCPUs (Intel Xeon).", "r²SCAN single point (10 atoms, 400 k-points): 18 s on 16 vCPUs (Intel Xeon).", "Together these used 27 vCPU-minutes."]}}